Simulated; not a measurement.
{"formula": "IrV3O9", "space_group": "C2/c", "property": "Mössbauer parameters", "of": {"nucleus": "193Ir"}, "method": {"name": "r²SCAN", "program": "dft", "known_error": "These runs use's own PAW data, which differ from the ground state's."}, "notes": ["Spin–orbit coupling is left out, which can move the gradients at and beside Ir. In our tests it moved some heavy elements' by next to nothing, and Bi's in Bi₂Se₃ by over half.", "The remaining notes are on the crystal's structure and ground state.", "In our tests on oxides, the gap in r²SCAN with a U missed measured ones by 0.5 eV on average, and was about as often too wide as too narrow."], "values": {"sites": {"Ir": {"isomer_shift_mm_per_s": -1.61, "quadrupole_splitting_mm_per_s": -0.8, "Vzz_1e21_V_per_m2": -5.04, "asymmetry": 0.44, "Vzz_axis": "at 13° to its shortest bond (to O)"}}}, "structure": {"cell": {"a": 14.066, "b": 6.984, "c": 10.05, "beta": 125.99}, "sites": [["Ir", "4c", 0.25, 0.25, 0], ["V", "4e", 0, 0.4751, 0.25], ["V", "8f", 0.1223, 0.1002, 0.1815], ["O", "4a", 0, 0, 0], ["O", "8f", 0.0734, 0.3271, 0.1958], ["O", "8f", 0.1023, 0.3916, 0.9099], ["O", "8f", 0.1619, 0.0391, 0.8421], ["O", "8f", 0.2319, 0.1254, 0.1618]], "relaxed_in": "r²SCAN+U (U = 1 eV on V)", "starting_structure": "a calculated one from the Alexandria database"}, "ground_state": {"method": "r²SCAN+U", "program": "dft", "energy_above_hull_meV_per_atom": 17, "magnetic_order": "none"}, "notes_on_the_results": {"notes": ["The parameters are for atoms at rest. Velocities are for the γ ray of 73 keV. They are calculated without the U, on the structure that r²SCAN+U gave. The splitting has the sign of eQVzz, for the ground level's tabulated quadrupole moment Q of +751 mb (Stone, IAEA, INDC(NDS)-0833, 2021).", "By Löwdin's projections in the DFT code, Ir's d orbitals hold 7.05 electrons, and dxy + dx²−y² − (dxz + dyz)/2 − dz² is −0.03, with z along the axis of Vzz. These counts move charge from anions to cations, so they compare only between sites with like neighbours, and to about 0.03 electron. A positive imbalance makes Vzz more positive, but uneven p orbitals, which aren't counted, often outweigh it.", "The isomer shift is against Ir metal, from the density at the nucleus by a straight line that is fitted to the measured shifts of 7 sites. So few sites make the known error itself unsure, and five of them are complex ions, which we calculated in salts of our own choice."]}, "run_times": {"this_property": ["r²SCAN single point with electric field gradients (26 atoms, 108 k-points): 73 s on 4 vCPUs (Intel Xeon).", "r²SCAN single point, 2 runs (26 atoms): 9 s (30 k-points) and 33 s (108 k-points) on 4 vCPUs.", "r²SCAN single point (26 atoms, 108 k-points): 22 s on 16 vCPUs (AMD EPYC).", "Together these used 14 vCPU-minutes."]}}